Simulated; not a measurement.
{"formula": "IrP2O7", "space_group": "P-1", "property": "electronic permittivity and Born charges", "method": {"name": "HSE06 perturbation theory, with the ions held, on the structure from r²SCAN, in its magnetic order", "program": "dft", "known_error": "In our tests of HSE06 on 15 magnetic insulators, beside four in which it gave no value or didn't finish, the electronic permittivity was typically 6% from the measured one, and no crystal's mean error was much over 10%, except in two compounds of Eu, whose values were 20 and 51% too high, but no tested crystal had a moment on a 4d or 5d metal."}, "notes": ["The indices and the reflectance, at normal incidence, hold well below the gap and above the vibrations, and the polarisability is by Clausius and Mossotti's relation. A single permittivity is a mean over directions, and the single index and the reflectance follow from the mean electronic permittivity. The principal indices are listed lowest first, and the birefringence is their spread.", "Tensors have x along a and y in the plane of a and b, and a Born tensor is that of the atom at its site's listed position, with a row for each direction of the field. An element's sites are numbered in the structure's order.", "The structure's stability wasn't tested in HSE06.", "The values leave out spin–orbit coupling.", "The remaining notes are on the crystal's structure and ground state.", "The magnetic orders were compared without spin–orbit coupling, which is strong on Ir, and can change which is lowest.", "r²SCAN can choose the wrong magnetic order, or give one to a crystal that really has none."], "caution": "Some of these results are doubtful; see the notes after them.", "structure": {"cell": {"a": 4.772, "b": 6.853, "c": 8.067, "alpha": 91.36, "beta": 92.03, "gamma": 106.79}, "sites": [["Ir", "1a", 0, 0, 0], ["Ir", "1h", 0.5, 0.5, 0.5], ["P", "2i", 0.0327, 0.6398, 0.2632], ["P", "2i", 0.3871, 0.7545, 0.8085], ["O", "2i", 0.1389, 0.827, 0.1631], ["O", "2i", 0.1263, 0.327, 0.5817], ["O", "2i", 0.1866, 0.5327, 0.8535], ["O", "2i", 0.2086, 0.9063, 0.822], ["O", "2i", 0.2956, 0.561, 0.3021], ["O", "2i", 0.3621, 0.2166, 0.0613], ["O", "2i", 0.4686, 0.7489, 0.6286]], "relaxed_in": "r²SCAN", "starting_structure": "a guess, made by putting other elements into another crystal's structure, and relaxing or resizing it with learned potentials"}, "values": {"electronic_permittivity": 3.57, "refractive_index": 1.89, "principal_refractive_indices": [1.78, 1.9, 1.987], "birefringence": 0.207, "reflectance_below_the_gap": 0.095, "electronic_polarisability_Å3_per_formula_unit": 13.9, "electronic_permittivity_tensor": [[3.95, -0.02, -0.01], [-0.02, 3.23, 0.15], [-0.01, 0.15, 3.55]], "born_charges_e": [{"site": "Ir1", "mean": 4.48, "tensor": [[5.21, 0.31, -0.52], [0, 4.27, 0.59], [0.16, 0.69, 3.97]]}, {"site": "Ir2", "mean": 4.14, "tensor": [[5.03, -0.02, 0.57], [-0.03, 2.72, -0.08], [-0.43, -0.13, 4.68]]}, {"site": "P1", "mean": 4.54, "tensor": [[4.89, -0.76, -0.61], [0.58, 4.33, -0.77], [0.41, -1.0, 4.4]]}, {"site": "P2", "mean": 4.51, "tensor": [[5.24, -0.51, 0.41], [0.13, 4.0, 1.61], [-0.36, 1.35, 4.28]]}, {"site": "O1", "mean": -1.88, "tensor": [[-1.07, 0.46, -0.3], [-0.05, -2.54, 1.44], [-0.09, 1.61, -2.02]]}, {"site": "O2", "mean": -1.82, "tensor": [[-2.55, -0.38, 1.31], [-0.57, -0.97, 0.53], [0.97, 0.44, -1.93]]}, {"site": "O3", "mean": -1.91, "tensor": [[-1.54, -0.68, -0.09], [-0.81, -2.72, -0.39], [-0.3, -0.74, -1.45]]}, {"site": "O4", "mean": -2.02, "tensor": [[-2.91, 1.25, 0.83], [1.05, -1.67, -0.8], [1.16, -1.06, -1.48]]}, {"site": "O5", "mean": -2.02, "tensor": [[-3.1, 0.86, -1.09], [0.5, -1.1, 0.48], [-1.39, 0.7, -1.86]]}, {"site": "O6", "mean": -1.99, "tensor": [[-2.82, -0.79, -1.17], [-1.19, -1.49, -1.04], [-0.97, -0.72, -1.65]]}, {"site": "O7", "mean": -1.74, "tensor": [[-1.26, 0.41, 0.68], [0.38, -1.34, -1.32], [0.7, -0.86, -2.61]]}]}, "ground_state": {"method": "r²SCAN", "program": "dft", "energy_above_hull_meV_per_atom": 0, "magnetic_order": "antiferromagnetic"}, "notes_on_the_results": {"notes": ["Where the gap without exact exchange is narrow or closed, as it is here, HSE06's electronic permittivity can be far off.", "The remaining notes are on the crystal's structure and ground state.", "Without a U, the gap in r²SCAN of a compound with moments on an open d shell can be several times too narrow."]}, "run_times": {"this_property": ["HSE06 single point (40 atoms, 3×3×3 k-mesh, spin-polarised): 1.7 min on 16 vCPUs (AMD EPYC).", "HSE06 DFPT permittivity and Born charges with their ground state (40 atoms, 3×3×3 k-mesh, further k-points of its own for the field's response, spin-polarised): 14 min on 32 vCPUs (AMD EPYC).", "Together these used 8.1 vCPU-hours."]}}